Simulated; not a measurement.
{"formula": "Ca4Mg[B4O6(OH)6](CO3)2", "space_group": "C2/m", "property": "Seebeck coefficient against doping and temperature", "of": {"carriers": "holes"}, "method": {"name": "Boltzmann equation at a constant relaxation time, on HSE06's bands with spin–orbit coupling, as our own script fitted them to its levels and r²SCAN's", "program": "The DFT code and BoltzTraP2 26.3.1", "known_error": "In our only tests with gaps over 1 eV in r²SCAN, on three oxides and TiCoSb, whose gaps reach 2.2 eV, it fell short of all 14 measured coefficients, typically by a third. Our checks add no k-points between the lines that a note describes, so a value can occasionally be off by several times what they show, above all where many bands cross near an edge, as in a supercell."}, "notes": ["Each mass is that of one parabolic band with as many holes and the same conductivity or Seebeck coefficient.", "The values without an axis are for grains of all orientations side by side. In so low a symmetry the axes are the conductivity's principal ones, which are found anew at each doping and temperature.", "While one sign of carrier conducts, the coefficient depends on how the relaxation time changes with energy, and not on its length. The second set of values has scattering in proportion to the density of states, which in doped crystals missed measurements by more, nearly always falling short, and sometimes had the wrong sign.", "Doping only moves the Fermi level in the static crystal's bands, which is crude at 10²¹ per cm³. Phonon drag and polarons are left out, and whether the crystal can be so doped or so heated isn't calculated.", "The remaining notes are on the crystal's structure and ground state.", "The gap in r²SCAN+rVV10 is typically 20 to 30% too narrow, by our tests."], "caution": "Some of these results are doubtful; see the notes after them.", "structure": {"cell": {"a": 17.286, "b": 8.53, "c": 4.447, "beta": 101.37}, "sites": [["Ca", "8j", 0.1569, 0.2332, 0.1442], ["Mg", "2a", 0, 0, 0], ["H", "4i", 0.2181, 0, 0.6795], ["H", "8j", 0.0073, 0.3968, 0.2105], ["B", "4h", 0, 0.2288, 0.5], ["B", "4i", 0.099, 0, 0.6141], ["C", "4i", 0.3101, 0, 0.2546], ["O", "4i", 0.1025, 0, 0.303], ["O", "4i", 0.1803, 0, 0.8139], ["O", "4i", 0.3532, 0, 0.0503], ["O", "8j", 0.0455, 0.3271, 0.3255], ["O", "8j", 0.0569, 0.138, 0.7189], ["O", "8j", 0.2128, 0.3679, 0.6491]], "relaxed_in": "r²SCAN+rVV10", "starting_structure": "a measured one from the Crystallography Open Database"}, "values": {"net_doping_per_cm3": [1e+18, 1e+19, 1e+20, 1e+21], "seebeck_coefficient_microvolt_per_K": {"300 K": [711, 512, 314, 118], "600 K": [775, 576, 378, 183], "900 K": [820, 622, 424, 229]}, "seebeck_coefficient_with_scattering_by_density_of_states_microvolt_per_K": {"300 K": [702, 503, 304, 105], "600 K": [748, 550, 351, 150], "900 K": [785, 586, 388, 190]}, "seebeck_coefficient_by_axis_microvolt_per_K": {"best conducting": {"300 K": [725, 526, 328, 131], "600 K": [788, 589, 391, 195], "900 K": [833, 634, 436, 241]}, "second": {"300 K": [692, 494, 295, 98], "600 K": [755, 556, 358, 164], "900 K": [799, 600, 402, 207]}, "third": {"300 K": [717, 518, 318, 107], "600 K": [766, 567, 369, 171], "900 K": [812, 613, 415, 220]}}, "conductivity_over_relaxation_time_1e18_per_ohm_m_s": {"300 K": [0.004, 0.04, 0.4, 3.5], "600 K": [0.003, 0.03, 0.29, 2.7], "900 K": [0.0023, 0.022, 0.22, 2.1]}, "conductivity_over_relaxation_time_by_axis_1e18_per_ohm_m_s": {"best conducting": {"300 K": [0.0063, 0.063, 0.63, 6.0], "600 K": [0.0052, 0.052, 0.52, 4.9], "900 K": [0.0042, 0.042, 0.42, 3.9]}, "second": {"300 K": [0.0049, 0.049, 0.48, 3.8], "600 K": [0.0031, 0.031, 0.31, 2.6], "900 K": [0.0022, 0.022, 0.21, 1.9]}, "third": {"300 K": [0.00078, 0.0078, 0.078, 0.7], "600 K": [0.00056, 0.0056, 0.056, 0.49], "900 K": [0.00041, 0.0041, 0.04, 0.37]}}, "fermi_level_below_the_valence_band_top_eV": {"300 K": [-0.16, -0.1, -0.04, 0.04], "600 K": [-0.37, -0.25, -0.13, 0.0], "900 K": [-0.61, -0.43, -0.25, -0.06]}, "conductivity_mass_in_electron_masses": {"300 K": [7.0, 7.1, 7.1, 8.0], "600 K": [9.5, 9.5, 9.6, 11], "900 K": [13, 13, 13, 14]}, "seebeck_mass_in_electron_masses": {"300 K": [5.4, 5.4, 5.3, 4.4], "600 K": [4.4, 4.4, 4.4, 4.1], "900 K": [4.2, 4.2, 4.2, 4.1]}, "highest_power_factor_over_relaxation_time_1e10_W_per_m_K2_s": {"300 K": 5.8, "600 K": 8.9, "900 K": 11}, "doping_at_that_power_factor_per_cm3": {"300 K": 5e+20, "600 K": 1e+21, "900 K": 1e+21}, "seebeck_coefficient_at_that_power_factor_microvolt_per_K": {"300 K": 182, "600 K": 183, "900 K": 229}, "gap_of_these_bands_eV": 6.73}, "ground_state": {"method": "r²SCAN+rVV10", "program": "dft", "energy_above_hull_meV_per_atom": 32, "magnetic_order": "none"}, "notes_on_the_results": {"notes": ["The holes are so heavy that they may hop rather than move in bands, which the calculation assumes.", "The bands are r²SCAN's, corrected by a fit to HSE06's own levels at 36 k-points. Near the edges the fit misses a point that is left out of it by about 4 meV, on average.", "The bands have a gap of 6.73 eV, against a gap of 5.48 eV in r²SCAN with spin–orbit coupling.", "Within 0.3 eV of their top, the valence bands have maxima at the zone-boundary point k = (1, 0, −0.5) (one valley), at a point near k = (1, 0.38, −0.5) (2 valleys, 0.11 eV lower), at the zone-boundary point k = (0, 0, 0.5) (one valley, 0.12 eV lower), at the zone-boundary point k = (0, 0, 0.5) (one valley, 0.18 eV lower) and further off at other points. Here k is in the reciprocal axes of the conventional cell. Valleys with a barrier of under 15 meV between them count as one. Where two bands cross, the interpolation can make the crossing look like a valley.", "The sums count the calculated bands' states within 1.2 eV of the band edges, with BoltzTraP2's limit on the Fermi function's argument (fd._FD_XMAX) set to 60. For the second set, our script finds the mean squared velocity at each energy in bins of 0.005 meV, on up to eight randomly shifted k-meshes.", "BoltzTraP2 interpolated the bands from 263 k-points that symmetry leaves distinct, and misses further points near the edges by about 1 meV. The crystal's lattice planes lie up to 8.5 Å apart, so each k-point near a band edge was put on a line of 12 across the zone, at right angles to those planes. As a check, the sums were repeated with lines of half as many, and with a Fourier series that is smoother from one line to the next, each time with other random shifts. That changes the given tables of Seebeck coefficients and conductivities by 2% or less, with a coefficient's size taken as at least 86 μV/K and at most 500.", "The highest power factor is sought among the dopings of 10¹⁷ to 10²¹ per cm³ that give the coefficient the carriers' own sign, and leave the Fermi level within 0.5 eV of the gap. At 600 and 900 K it is still rising at one of those limits."]}, "run_times": {"this_property": ["r²SCAN single point (35 atoms, 32 k-points): 20 s on 4 vCPUs (AMD EPYC).", "r²SCAN single point (35 atoms, 135 k-points): 13 s on 16 vCPUs (AMD EPYC).", "r²SCAN single point with band energies, 3 runs (35 atoms, 32 k-points): from 8 s (bands at 10 k-points) to 14 s (bands at 79 k-points) on 16 vCPUs (AMD EPYC), summing to 33 s.", "r²SCAN+SOC single point with band energies, 4 runs (35 atoms, 32 k-points): from 16 s (bands at 6 k-points) to 54 s (bands at 62 k-points) on 16 vCPUs (AMD EPYC), summing to 2.1 min.", "Gaussian-process model of a hybrid's correction to the bands, 3 runs: 2 s each on 4 vCPUs (AMD EPYC), summing to 6 s.", "HSE06+SOC single point with band energies, 3 runs (35 atoms, 12 k-points, light settings): from 59 s (bands at 9 k-points) to 2.5 min (bands at 12 k-points) on 32 vCPUs, summing to 4.7 min.", "r²SCAN+SOC single point with band energies, 3 runs (35 atoms, 32 k-points): from 92 s to 3.9 min (both of those: bands at 65 k-points) on 16 vCPUs (Intel Xeon), summing to 8.6 min.", "BoltzTraP2, band interpolation and Boltzmann transport, 3 runs (35 atoms, 16 bands): from 21 s (132 irreducible k-points) to 26 s (263 irreducible k-points) on 4 vCPUs (AMD EPYC), summing to 70 s.", "BoltzTraP2, band interpolation and search for valleys (35 atoms, 16 bands, 75 irreducible k-points): 2 s on 4 vCPUs (AMD EPYC).", "Together these used 5.6 vCPU-hours."]}}